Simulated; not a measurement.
{"formula": "CsInNpBr6", "space_group": "P312", "property": "Mössbauer parameters", "of": {"nucleus": "237Np"}, "method": {"name": "r²SCAN", "program": "dft", "known_error": "In our tests its isomer shifts missed 6 measured ones by 6 mm/s on average, of a range of 92."}, "notes": ["The parameters are for atoms at rest. They are calculated with harder PAW data than usual. Velocities are for the γ ray of 59.54 keV. They are calculated without the U, on the structure and in the magnetic order that r²SCAN+U gave. The coupling is eQVzz, for the ground level's tabulated quadrupole moment Q of +3886 mb (Stone, IAEA, INDC(NDS)-0833, 2021).", "The isomer shift is against NpAl₂, from the density at the nucleus by a straight line that is fitted to the measured shifts of 6 sites. So few sites, of which only one is in a metal, make the known error itself unsure. The one of Np(VI) was missed by 16 mm/s when it was left out of the fit. We haven't compared this nucleus's calculated couplings with measured ones.", "Spin–orbit coupling is left out, which can move the gradients at and beside In and Np. In our tests it moved some heavy elements' by next to nothing, and Bi's in Bi₂Se₃ by over half.", "The gradients are those of the magnetic state, whose order, uneven filling of the orbitals or slight distortion can give a site a gradient or an asymmetry that the structure's symmetry forbids.", "The remaining notes are on the crystal's structure and ground state.", "The ground state's moments on neptunium are the spins alone, without the orbital moments that spin–orbit coupling brings. The real moments on neptunium, and their order, may be quite different, or they may vanish.", "r²SCAN+U can choose the wrong magnetic order, or give one to a crystal that really has none."], "caution": "The crystal's structure or ground state is in some doubt; see the notes after the results.", "values": {"sites": {"Np": {"isomer_shift_mm_per_s": 0, "quadrupole_coupling_mm_per_s": null}}}, "structure": {"cell": {"a": 8.084, "c": 7.266}, "sites": [["Cs", "1a", 0, 0, 0], ["In", "1d", "1/3", "2/3", 0.5], ["Np", "1f", "2/3", "1/3", 0.5], ["Br", "6l", 0.3944, 0.0429, 0.7194]], "relaxed_in": "r²SCAN+U (U = 1 eV on Np)", "starting_structure": "a calculated one from the Alexandria database"}, "ground_state": {"method": "r²SCAN+U", "program": "dft", "energy_above_hull_meV_per_atom": 123, "magnetic_order": "ferromagnetic", "kind_of_order_is_decided_in_this_method": false}, "notes_on_the_results": {"notes": ["At Np the calculation gives a quadrupole coupling eQVzz of +3.75 mm/s, from Vzz = +1.92 along c and η = 0, with Vzz in 10²¹ V/m².", "No quadrupole coupling is given as a value, since the f shell may be partly filled, and this calculation can't be relied on for which of its orbitals are filled.", "No hyperfine field is given, since at Np it usually comes mostly from the 5f electrons' orbital moment, which needs spin–orbit coupling.", "The remaining notes are on the crystal's structure and ground state.", "The magnetic order is undecided, since the lowest states are too close to rank with confidence. The spins lie 7.3 Å or more apart and hardly couple, so they would be paramagnetic at all but the lowest temperatures.", "The gap depends on the order: in r²SCAN+U and on the same k-points, another state, with opposed spins and no net moment, has a gap that is 0.08 eV wider.", "The electrons with a U may settle in several states, and this is the lowest that a search found in this cell."]}, "run_times": {"this_property": ["r²SCAN single point, 2 runs (9 atoms, spin-polarised): 66 s (36 k-points) and 2.6 min (5×5×5 k-mesh) on 4 vCPUs (Intel Xeon).", "r²SCAN single point with electric field gradients (9 atoms, 5×5×5 k-mesh, spin-polarised, 800 eV cutoff): 1.8 min on 16 vCPUs (Intel Xeon).", "Together these used 44 vCPU-minutes."]}}